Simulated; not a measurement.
{"formula": "Ru7IrO16", "space_group": "Immm", "property": "orbital make-up of the electronic states", "method": {"name": "r²SCAN, with Löwdin's projections of the states", "program": "our DFT code", "known_error": "In our tests on 61 crystals, our DFT code and VASP agreed within 0.05 eV on a centre and 1 point on a share nine times in ten, but another choice of orbitals often changes a share by 10 to 60% of itself, and typically moves a centre by 0.1 eV, or by 0.3 for an early metal's d and 0.7 for a metal's p."}, "notes": ["Our DFT code projects the states on free atoms' orbitals, made orthogonal by Löwdin's method, and our own script averages over energy, so counts and shares are approximate.", "A shell's centre is the mean energy of the middle 80% of its filled states, over all its element's atoms, and its marks are the means around their 10% and 90% points. Its count includes its share of the bonds, so a formally empty shell has one too.", "What a shell has below the lowest energy that is counted, as in the 2s bands of N, O and F, is left out, so its count can be short.", "Energies are from the Fermi level, and states are counted down to −12 eV. A shell may have gaps between its marks, so its centre is a mean and needn't be a level. Weight in a distant band can pull a mark far out, and the centre too.", "Densities of states are of both spins, and are converged to about 5%, except beside narrow peaks and in dips. Those at the Fermi level are averaged over about 0.1 eV, so beside a steep edge they take in its tail.", "The rest of the states lies in shells that aren't named, such as most elements' outer s, or in no orbital, as between the atoms. Most metals' empty p shells aren't projected on, so their neighbours' counts and shares take in part of that weight.", "These states are calculated without spin–orbit coupling, which would split Ir 5d.", "The remaining notes are on the crystal's structure and ground state.", "Without a U, r²SCAN can turn an insulating oxide or halide with moments into a metal.", "The magnetic orders were compared without spin–orbit coupling, which is strong on Ru, and can change which is lowest.", "r²SCAN can give a metal moments that are too large, or that the real one lacks, and can choose the wrong order."], "structure": {"cell": {"a": 6.351, "b": 6.353, "c": 12.48}, "sites": [["Ru", "2a", 0, 0, 0], ["Ru", "4i", 0, 0, 0.2495], ["Ru", "4j", 0.5, 0, 0.1246], ["Ru", "4j", 0.5, 0, 0.3746], ["Ir", "2c", 0.5, 0.5, 0], ["O", "4e", 0.3042, 0, 0], ["O", "4f", 0.1944, 0.5, 0], ["O", "8l", 0, 0.1956, 0.1251], ["O", "8l", 0, 0.1943, 0.3746], ["O", "8m", 0.3055, 0, 0.2497]], "relaxed_in": "r²SCAN", "starting_structure": "an ordered model of a disordered alloy, made by putting other elements into a structure from the Materials Project or the Crystallography Open Database and relaxing it with the learned potential PET-OMat"}, "values": {"filled_shells": {"Ru 4d": {"electrons_per_atom": 6.0, "centre_eV": -3.21, "lower_mark_eV": -7.4, "upper_mark_eV": -0.4}, "Ir 5d": {"electrons_per_atom": 6.6, "centre_eV": -3.74, "lower_mark_eV": -7.8, "upper_mark_eV": -0.8}, "O 2p": {"electrons_per_atom": 4.8, "centre_eV": -4.95, "lower_mark_eV": -7.5, "upper_mark_eV": -1.9}}, "states_at_the_fermi_level_per_eV_per_atom": 0.35, "mean_states_per_eV_per_atom_in_ranges_from_the_fermi_level": {"−1.5 to 0 eV": 0.79, "−0.3 to 0 eV": 0.51, "0 to 0.3 eV": 0.32, "0 to 1.5 eV": 0.4}, "shares_at_the_fermi_level_percent": {"Ru 4d": 60, "O 2p": 32, "Ir 5d": 6, "the rest": 2}, "states_at_the_fermi_level_per_eV_per_atom_of_its_element": {"Ru 4d": 0.72, "Ir 5d": 0.49, "O 2p": 0.17}}, "ground_state": {"method": "r²SCAN", "program": "our DFT code", "energy_above_hull_meV_per_atom": 0, "magnetic_order": "ferrimagnetic"}, "notes_on_the_results": {"notes": ["Within 1.5 eV of the Fermi level the density of states, per eV and atom and averaged over about 0.1 eV, is highest (1.02) at −1.05 eV. It stays above half of that from −1.68 to −0.12 eV. Within 1.5 eV of the Fermi level it is lowest (0.16) at the upper end of that range."]}, "run_times": {"this_property": ["Our DFT code, r²SCAN single point with density of states (24 atoms, 7×7×7 k-mesh, 12×12×12 k-mesh for the density of states, spin-polarised): 1.8 min on 16 vCPUs (AMD EPYC)."]}}